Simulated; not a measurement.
{"formula": "Ca2RhIrN2", "space_group": "Pmmm", "property": "electric field gradients and quadrupole couplings", "method": {"name": "r²SCAN", "program": "dft", "known_error": "These runs use's own PAW data, which differ from the ground state's."}, "notes": ["The gradients are for atoms at rest. Vzz is the tensor's principal value of largest size. A coupling is the size of eQVzz/h, for the isotope's tabulated quadrupole moment Q (Stone, IAEA, INDC(NDS)-0833, 2021). A site's number counts its element's sites in the structure's order.", "Spin–orbit coupling is left out, which can move the gradients at and beside Ir. In our tests it moved some heavy elements' by next to nothing, and Bi's in Bi₂Se₃ by over half."], "caution": "Some of these results are doubtful; see the notes after them.", "structure": {"cell": {"a": 3.712, "b": 3.746, "c": 7.029}, "sites": [["Ca", "2q", 0, 0, 0.248], ["Rh", "1f", 0.5, 0.5, 0], ["Ir", "1h", 0.5, 0.5, 0.5], ["N", "1b", 0.5, 0, 0], ["N", "1g", 0, 0.5, 0.5]], "relaxed_in": "r²SCAN", "starting_structure": "a calculated one from the Open Quantum Materials Database"}, "values": {"sites": {"Ca": {"Vzz_1e21_V_per_m2": 0.46, "asymmetry": 0.24, "isotope": "43Ca", "quadrupole_coupling_size_MHz": 0.458, "highest_NQR_line_MHz": 0.098}, "Rh": {"Vzz_1e21_V_per_m2": -14.3, "asymmetry": 0.01}, "Ir": {"Vzz_1e21_V_per_m2": -58.8, "asymmetry": 0.06, "Vzz_axis": "along a (towards a neighbouring N)", "isotope": "191Ir", "quadrupole_coupling_size_MHz": 1161, "highest_NQR_line_MHz": 581}, "N1": {"Vzz_1e21_V_per_m2": -4.44, "asymmetry": 0.03, "isotope": "14N", "quadrupole_coupling_size_MHz": 2.2, "highest_NQR_line_MHz": 1.66}, "N2": {"Vzz_1e21_V_per_m2": -4.89, "asymmetry": 0.03, "isotope": "14N", "quadrupole_coupling_size_MHz": 2.42, "highest_NQR_line_MHz": 1.83}}}, "ground_state": {"method": "r²SCAN", "program": "dft", "energy_above_hull_meV_per_atom": 0, "magnetic_order": "none"}, "notes_on_the_results": {"notes": ["By Löwdin's projections in the DFT code, Ir's d orbitals hold 7.76 electrons, and dxy + dx²−y² − (dxz + dyz)/2 − dz² is +1.02, with z along the axis of Vzz. These counts move charge from anions to cations, so they compare only between sites with like neighbours, and to about 0.03 electron. A positive imbalance makes Vzz more positive, but uneven p orbitals, which aren't counted, often outweigh it.", "The gradient at Ir is less sure than the known error says.", "At Ca, Rh, N1 and N2, a coarser mesh of k-points may change the gradient by up to a quarter, or by 0.04 × 10²¹ V/m² where it is small."]}, "run_times": {"this_property": ["r²SCAN single point with electric field gradients (6 atoms, 3,872 k-points): 72 s on 4 vCPUs (Intel Xeon).", "r²SCAN single point with electric field gradients on a coarser k-mesh as a check (6 atoms, 2,002 k-points): 46 s on 4 vCPUs (Intel Xeon).", "r²SCAN single point (6 atoms, 900 k-points): 23 s on 4 vCPUs (AMD EPYC).", "Together these used 9.4 vCPU-minutes."]}}